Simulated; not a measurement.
{"formula": "Sr2Rh2Al3", "space_group": "C2/m", "property": "optical response and colour of a metal", "method": {"name": "r²SCAN", "program": "dft", "known_error": "In our tests on 21 metals, its reflectance near 633 nm missed the measured one by 4 percentage points in the median, but by 19 to 28 in copper, TiN and AuAl₂, and in an earlier test by 38 in VN."}, "notes": ["The spectrum is that of independent particles, without local fields or spin–orbit coupling. The free electrons' damping isn't calculated, but taken as 0.1 eV. The transitions between bands are smeared by 0.1 eV, and their lifetimes, which would smooth peaks and dips, are left out.", "A reflectance is a flat surface's at normal incidence, and the colour is that of its mirror reflection in daylight. They and ε are means over polarisations. The film is free-standing and has that mean ε, and the sunlight is AM1.5G. The sphere is far smaller than the wavelength, and a value for a range is a mean over photon energy.", "The lowest plasmon is taken as the first energy at which ε₁ rises through zero with an ε₂ under 2, or under 5 if that zero is sharp. The strongest peak of energy loss can lie far higher. Over 8 eV ε₁ often grazes zero, so the plasmon can be many eV wide, and another zero could have counted. Its energy hasn't been tested against measurement."], "structure": {"cell": {"a": 11.454, "b": 4.04, "c": 7.605, "beta": 119.79}, "sites": [["Sr", "4i", 0.364, 0, 0.2353], ["Rh", "4i", 0.3741, 0, 0.7897], ["Al", "2a", 0, 0, 0], ["Al", "4i", 0.1598, 0, 0.4317]], "relaxed_in": "r²SCAN", "starting_structure": "a calculated one from the Alexandria database"}, "values": {"unscreened_plasma_energy_of_free_electrons_eV": 3.45, "least_unscreened_plasma_energy_over_polarisations_eV": 2.52, "polarisation_of_plasmon_and_onset": "in the direction in which the crystal conducts best", "lowest_plasmon_eV": 13.4, "interband_onset_eV": null, "reflectance_percent": {"450 nm": 44, "550 nm": 48, "633 nm": 47, "650 nm": 48}, "permittivity_at_633_nm": {"ε1": -1.9, "ε2": 9.9}, "interband_ε2": {"0.5 eV": 56, "0.75 eV": 52, "1 eV": 34, "1.25 eV": 24, "1.5 eV": 14, "2 eV": 9.8, "3 eV": 9.3, "5 eV": 4.1}, "plasmonic_quality_−ε1/ε2_at_633_nm": 0.19, "colour_CIELAB": {"L*": 75, "a*": -2, "b*": 3, "C*": 4}, "sunlight_absorbed_by_an_opaque_piece_percent": 43, "daylight_through_a_10_nm_film_percent": 39, "width_of_hyperbolic_range_eV": 0.0, "absorption_of_a_small_sphere_in_water_um2_per_um3": {"400 to 700 nm": 23, "700 to 1350 nm": 7.6}, "mean_interband_ε2_from_800_to_2500_nm": 35}, "ground_state": {"method": "r²SCAN", "program": "dft", "energy_above_hull_meV_per_atom": 74, "magnetic_order": "none"}, "notes_on_the_results": {"notes": ["The free electrons' plasma energy is 3.45 eV (4.3 along b, 3.3 at 56° from c and 2.5 at 26° from a). The plasmon is given for light polarised in the direction in which the crystal conducts best. With the transitions between bands, the lowest plasmon lies at 13.40 eV, where that polarisation's ε₁ rises through zero and ε₂, with the free electrons' part, is 0.70.", "For light polarised in the direction in which the crystal conducts best, the ε₂ of the transitions between bands is already over 1 at 0.3 eV, the lowest energy that is looked at, so no onset is given. A clear window, in which it stays under 1 just above the plasmon, is looked for only where the plasmon lies under 5 eV.", "At 633 nm, by axis, ε is −11 + 11i along b, 1.6 + 8.2i at 12° from a and 3.3 + 10i at 18° from c. Depending on the polarisation, the reflectance runs from 34 to 68%, a contrast of 34 points.", "The absorption of a small sphere of it in water has no strong, clear peak between 0.5 and 5 eV, but rises to 85 μm² per μm³ by 5 eV. The sphere's plasmon needs ε₁ near −3.5 and a small ε₂.", "From 1.66 eV to 7.03 eV, ε₁ is negative for one polarisation and positive for another, and that is the widest of several such stretches. But to count as hyperbolic it has to be larger in size than ε₂ in both, and no such range is 0.05 eV wide. Within that stretch it comes nearest at 2.16 eV, where ε is −9.0 + 11i along b and 6.1 + 10i at 55° from c."]}, "run_times": {"this_property": ["r²SCAN single point with independent-particle optics (7 atoms, 432 k-points, 216-point k-mesh for the optics, 97 bands, k·p interpolation between the k-points): 93 s on 4 vCPUs (AMD EPYC)."]}}